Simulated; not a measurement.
{"formula": "WB2", "space_group": "P6_3/mmc", "property": "plasma frequency and Fermi velocity", "method": {"name": "r²SCAN", "program": "The DFT code and BoltzTraP2 26.3.1", "known_error": "In our tests on 28 metals, its plasma frequencies missed the measured ones by 13% in the median and were mostly too high, most of all in the magnets Fe and FeSn, at 1.7 and 2.6 times the measured."}, "notes": ["BoltzTraP2 interpolated the bands from 1656 irreducible k-points. The sums over the Fermi surface are at 300 K, without spin–orbit coupling. The plasma frequency is Drude's, unscreened. All electrons are taken to have one mean free path λ, which isn't calculated. Correlations that make electrons heavier are left out.", "The remaining notes are on the crystal's structure and ground state.", "A crystal with this formula and space group has been made, but this one began from another, predicted structure, and needn't have the same arrangement of atoms."], "values": {"plasma_frequency_eV": 3.5, "rms_fermi_velocity_1e5_m_per_s": 6.56, "resistivity_times_mean_free_path_1e-16_ohm_m2": 27.5, "lowest_plasma_frequency_eV": 2.93, "highest_plasma_frequency_eV": 4.42, "resistivity_times_mean_free_path_along_best_axis_1e-16_ohm_m2": 18.0, "resistivity_times_mean_free_path_along_worst_axis_1e-16_ohm_m2": 37.3}, "structure": {"cell": {"a": 2.924, "c": 7.721}, "sites": [["W", "2c", "1/3", "2/3", 0.25], ["B", "4f", "1/3", "2/3", 0.5406]], "relaxed_in": "r²SCAN", "starting_structure": "a calculated one from the Open Quantum Materials Database"}, "ground_state": {"method": "r²SCAN", "program": "dft", "energy_above_hull_meV_per_atom": 0, "magnetic_order": "none"}, "notes_on_the_results": {"notes": ["The plasma frequency is 2.93 eV in the ab plane and 4.42 along c, with a root mean square of 3.50.", "The resistivity times λ is 37.3 × 10⁻¹⁶ Ω m² in the ab plane and 18.0 along c, with a harmonic mean of 27.5."]}, "run_times": {"this_property": ["r²SCAN single point with band energies, 5 runs (6 atoms, 845 k-points): from 7 s (bands at 120 k-points) to 10 s (bands at 320 k-points) on 4 vCPUs (AMD EPYC), summing to 41 s.", "r²SCAN single point with band energies, 2 runs (6 atoms, 845 k-points): 6 s (bands at 672 k-points) and 7 s (bands at 1,656 k-points) on 16 vCPUs (AMD EPYC).", "BoltzTraP2, band interpolation and Boltzmann transport, 4 runs (6 atoms): from 8 s (4 bands, 120 irreducible k-points) to 23 s (3 bands, 1,656 irreducible k-points) on 4 vCPUs (Intel Xeon), summing to 50 s.", "Together these used 9.5 vCPU-minutes."]}}